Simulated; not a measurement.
{"formula": "Ti6InSb2", "space_group": "P-62m", "property": "plasma frequency and Fermi velocity", "method": {"name": "r²SCAN", "program": "The DFT code and BoltzTraP2 26.3.1", "known_error": "In our tests on 28 metals, its plasma frequencies missed the measured ones by 13% in the median and were mostly too high, most of all in the magnets Fe and FeSn, at 1.7 and 2.6 times the measured."}, "notes": ["BoltzTraP2 interpolated the bands from 120 irreducible k-points. The sums over the Fermi surface are at 300 K, without spin–orbit coupling. The plasma frequency is Drude's, unscreened. All electrons are taken to have one mean free path λ, which isn't calculated. Correlations that make electrons heavier are left out."], "values": {"plasma_frequency_eV": 1.94, "rms_fermi_velocity_1e5_m_per_s": 2.45, "resistivity_times_mean_free_path_1e-16_ohm_m2": 33.8, "lowest_plasma_frequency_eV": 1.28, "highest_plasma_frequency_eV": 2.83, "resistivity_times_mean_free_path_along_best_axis_1e-16_ohm_m2": 16.4, "resistivity_times_mean_free_path_along_worst_axis_1e-16_ohm_m2": 71.4}, "structure": {"cell": {"a": 7.267, "c": 3.73}, "sites": [["Ti", "3f", 0.408, 0, 0], ["Ti", "3g", 0.7407, 0, 0.5], ["In", "1a", 0, 0, 0], ["Sb", "2d", "1/3", "2/3", 0.5]], "relaxed_in": "r²SCAN", "starting_structure": "a calculated one from the Open Quantum Materials Database"}, "ground_state": {"method": "r²SCAN", "program": "dft", "energy_above_hull_meV_per_atom": 95, "magnetic_order": "none"}, "notes_on_the_results": {"notes": ["The plasma frequency is 1.28 eV in the ab plane and 2.83 along c, with a root mean square of 1.94. On their own k-mesh, these sums have 0.45 states per eV and atom at the Fermi level.", "The resistivity times λ is 71.4 × 10⁻¹⁶ Ω m² in the ab plane and 16.4 along c, with a harmonic mean of 33.8."]}, "run_times": {"this_property": ["r²SCAN single point with band energies (9 atoms, 396 k-points, bands at 56 k-points): 28 s on 4 vCPUs (Intel Xeon).", "r²SCAN single point with band energies, 2 runs (9 atoms, 396 k-points): 7 s (bands at 120 k-points) and 13 s (bands at 320 k-points) on 16 vCPUs (AMD EPYC).", "BoltzTraP2, band interpolation and Boltzmann transport, 2 runs (9 atoms, 11 bands): 4 s (56 irreducible k-points) and 5 s (120 irreducible k-points) on 4 vCPUs (AMD EPYC).", "Together these used 7.8 vCPU-minutes."]}}